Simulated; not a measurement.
{"formula": "Ag5(BF4)F4", "space_group": "I-4", "property": "band gap", "method": {"name": "HSE06, without phonons or spin–orbit coupling, but for the values that name the coupling", "program": "dft", "known_error": "In our tests on 80 compounds of Cu or Ag, HSE06 missed the measured gap by 0.35 eV on average, and was usually too narrow."}, "notes": ["Coordinates of k are in the reciprocal axes of the conventional cell."], "values": {"band_gap_eV": 2.52, "gap_type": "indirect", "valence_top_at": "zone-boundary point k = (0.5, 0.5, 0)", "conduction_bottom_at": "Γ", "least_direct_gap_eV": 2.59, "least_direct_gap_at": "Γ", "band_gap_with_spin_orbit_eV": 2.44}, "structure": {"cell": {"a": 6.913, "c": 8.587}, "sites": [["Ag", "2a", 0, 0, 0], ["Ag", "8g", 0.1287, 0.2877, 0.608], ["B", "2c", 0, 0.5, 0.25], ["F", "8g", 0.0031, 0.6673, 0.3414], ["F", "8g", 0.1268, 0.2832, 0.8854]], "relaxed_in": "r²SCAN", "starting_structure": "a calculated one from the Alexandria database"}, "ground_state": {"method": "r²SCAN", "program": "dft", "energy_above_hull_meV_per_atom": 88, "band_gap_eV": 1.11, "magnetic_order": "none"}, "notes_on_the_results": {"notes": ["The gap with spin–orbit coupling is HSE06's, less the 0.08 eV that the coupling takes from the gap in r²SCAN on this structure."]}, "run_times": {"this_property": ["HSE06 single point (14 atoms, 4×4×4 k-mesh): 27 s on 16 vCPUs (AMD EPYC).", "r²SCAN+SOC single point with band energies (14 atoms, 4×4×4 k-mesh, with a search for the band edges over many further k-points): 29 s on 16 vCPUs (AMD EPYC).", "Together these used 15 vCPU-minutes.", "Of these, the runs added for a study of the band edges with spin–orbit coupling (methods run: r²SCAN+SOC) used 7.7 vCPU-minutes.", "A calculation may also rest on runs that weren't added for it."]}}